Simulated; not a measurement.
{"formula": "SiSe2", "space_group": "P2_1/c", "property": "lattice thermal conductivity", "of": {"temperature_K": 600}, "method": {"name": "the phonons' Boltzmann equation with three-phonon, four-phonon and isotope scattering, and wave-like tunnelling between branches, on forces from r²SCAN+rVV10", "program": "The DFT code, phono3py 4.13 and FourPhonon 1.3, with our own scripts for the force constants", "known_error": "Our test against measurement left out runs that failed such a check."}, "notes": ["An element's sites are numbered in the order in which the structure lists them.", "Wavevectors q are in the reciprocal axes of the conventional cell.", "The remaining notes are on the crystal's structure and ground state.", "The gap in r²SCAN+rVV10 is typically 20 to 30% too narrow, by our tests."], "caution": "Some of these results are doubtful; see the notes after them.", "values": {"conductivity_W_per_m_K": null}, "structure": {"cell": {"a": 6.302, "b": 16.984, "c": 6.173, "beta": 100.23}, "sites": [["Si", "4e", 0.1231, 0.0644, 0.1221], ["Si", "4e", 0.3649, 0.1951, 0.3578], ["Se", "4e", 0.0084, 0.0488, 0.7524], ["Se", "4e", -0.0024, 0.6809, 0.2584], ["Se", "4e", 0.4929, 0.1918, 0.7288], ["Se", "4e", 0.4856, 0.0778, 0.2434]], "relaxed_in": "r²SCAN+rVV10", "starting_structure": "a calculated one from the Materials Cloud three-dimensional crystals database, as copied in the data set Massive Atomic Diversity"}, "ground_state": {"method": "r²SCAN+rVV10", "program": "dft", "energy_above_hull_meV_per_atom": 0, "magnetic_order": "none"}, "notes_on_the_results": {"notes": ["The conductivity isn't settled, since much of the heat would pass by tunnelling between modes, which this method overestimates in a crystal of weakly bound layers, chains or molecules.", "The solution itself came to 0.68 W/(m K), as a mean over directions. That and the figures below may be far off, and count as no values. The force constants were fitted to the forces in 70 randomly displaced supercells, with Born charges found by perturbation theory with r²SCAN.", "By direction, the solution came to 0.35 W/(m K) along a, 0.80 along b and 0.89 along c. The lowest isn't settled, since much of it is tunnelling between modes, which this method overestimates across weakly bound layers or chains.", "The heat capacity is 1.48 MJ/(m³ K). In displacements as large as classical thermal motion's, the cubic forces are 23% of the harmonic ones. The strongest bonds set that figure, which says little of a loosely held atom. Over all the modes, most of which carry little heat, the phonons' widths are on average 3.1% of their frequencies, and would be 1.8% without four-phonon scattering. Four-phonon collisions make 21% of the scattering of those that carry the heat.", "Half of the heat is carried by phonons below 29 cm⁻¹, and nine tenths below 160, in a spectrum that reaches 506 and whose widest gap runs from 242 to 340. Half is carried by free paths of over 6.6 nm, in modes that hold 1.7% of the heat capacity. Half is carried by phonons that are faster than 1.4 km/s, and half by those that live longer than 4.9 ps. These medians follow whichever modes still carry the heat, so more scattering can raise them.", "By frequency, in steps of 50 cm⁻¹ from zero, the shares of the heat are 69, 11, 7, 6, 1, 0, 0 and 1%, with 5% above 400. By branch, counted from the lowest at each wavevector, the first 6 carry 23, 17, 16, 5, 4 and 2%, and the other 66 together 33%.", "These are the 8 modes with the largest shares of the heat on this mesh of 243 wavevectors, each with its number of equivalent wavevectors, its frequency, speed and lifetime, and their joint share: branch 3 at q = (1/9, 0, −1/9), ×2, 20 cm⁻¹, 3.3 km/s, 16 ps, 3.1%; branch 3 at q = (0, 0, 1/9), ×2, 22 cm⁻¹, 3.3 km/s, 13 ps, 2.7%; branch 2 at q = (2/9, 0, −1/9), ×2, 20 cm⁻¹, 3.1 km/s, 14 ps, 1.8%; branch 2 at q = (0, 1/3, 1/9), ×4, 15 cm⁻¹, 1.7 km/s, 16 ps, 1.6%; branch 2 at q = (1/9, 1/3, 0), ×4, 14 cm⁻¹, 1.9 km/s, 13 ps, 1.6%; branch 2 at q = (0, 0, 1/9), ×2, 13 cm⁻¹, 2.1 km/s, 18 ps, 1.6%; branch 1 at q = (0, 0, 1/9), ×2, 5 cm⁻¹, 1.4 km/s, 34 ps, 1.4%; branch 3 at q = (1/9, 0, 0), ×2, 15 cm⁻¹, 2.4 km/s, 12 ps, 1.2%. The modes nearest Γ also stand for the longer waves that the mesh misses, so their shares, and those of the lowest frequencies, depend on the mesh. The four-phonon rates are sampled at random, so the lifetime and share of a mode that is scattered mostly that way can be far off.", "It would be 25% higher without four-phonon scattering, 1% higher with one isotope of each element, and 1% lower by relaxation times, which treat every collision as resisting the flow. Tunnelling between modes gives 27% of it, or 0.18 W/(m K), which is left out of the shares of the heat above. Our own correction for the longest sound waves, which phono3py's mesh samples poorly, gives 8% of the conductivity. In grains of 100 nm, whose walls scatter every phonon, it is 0.62 W/(m K), or 91% as much. Of the heat in those grains, tunnelling aside, half is carried below 33 cm⁻¹ and nine tenths below 165, and the lowest three branches carry 51%. Tunnelling isn't calculated again for the mean values without four-phonon scattering, with one isotope of each element and in grains, but is held at 0.18 W/(m K).", "By the fitted force constants, the lowest optical mode at Γ is 28 cm⁻¹, with 87% of its kinetic energy on Se (40% on Se3 and 27% on Se4) and 13% on Si (12% on Si2); and the lowest mode of the waves that double the cell, at q = (0, 1/2, 0), is 16 cm⁻¹, moving the atoms mostly along a, with 86% of its kinetic energy on Se (25% on Se3 and 23% on Se4) and 14% on Si. Under 40 cm⁻¹ the fit can be off by tens of cm⁻¹, and can hide a weak instability.", "A separate calculation of its harmonic spectrum, by frozen waves, found no imaginary mode at its own wavevectors."]}, "run_times": {"this_property": ["Drawing of randomly displaced supercells: 3 s on 4 vCPUs (AMD EPYC).", "r²SCAN+rVV10 single point, 74 runs: from 15 s (72 atoms, 3 k-points) to 83 s (120 atoms, 4 k-points) on 16 vCPUs, summing to 41 min.", "r²SCAN DFPT permittivity and Born charges with their ground state (24 atoms, 30 k-points, further k-points of its own for the field's response): 68 s on 16 vCPUs (AMD EPYC).", "phono3py and FourPhonon, phonon Boltzmann transport with three-phonon scattering and randomly sampled four-phonon processes, after a fit of force constants to given forces (24 atoms, 243 three-phonon q-points): 11 min on 16 vCPUs (AMD EPYC).", "Together these used 14 vCPU-hours."]}}